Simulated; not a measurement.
{"formula": "Ni2PdGe2", "space_group": "Immm", "property": "electric field gradients and quadrupole couplings", "method": {"name": "r²SCAN", "program": "our DFT code", "known_error": "In our tests on 74 crystals, 83 quadrupole couplings of various elements lay typically 10% from the measured ones, and within 25% four times in five, though small ones can be far off."}, "notes": ["The gradients are for atoms at rest. Vzz is the tensor's principal value of largest size. A coupling is the size of eQVzz/h, for the isotope's tabulated quadrupole moment Q (Stone, IAEA, INDC(NDS)-0833, 2021).", "The gradient at Pd is what is left of large parts that cancel. In our repeats of gradients over 0.3 × 10²¹ V/m² that passed our other checks, our DFT code's and VASP's sizes differed by over a quarter at 3 of 36 sites of Pd and 12 of 55 of Pt.", "The gradient at Ni is less sure than the known error says. In our repeats of gradients over 0.3 × 10²¹ V/m² that passed our other checks, our DFT code's and VASP's sizes differed by over a quarter at 17 of 48 sites of Ni and 12 of 44 of Ir, against 4% of all others."], "caution": "Some of these results are doubtful; see the notes after them.", "values": {"sites": {"Ni": {"Vzz_1e21_V_per_m2": 2.34, "asymmetry": 0.39, "isotope": "61Ni", "quadrupole_coupling_size_MHz": 9.15, "highest_NQR_line_MHz": 4.69}, "Pd": {"Vzz_1e21_V_per_m2": 6.77, "asymmetry": 0.23, "isotope": "105Pd", "quadrupole_coupling_size_MHz": 108, "highest_NQR_line_MHz": 32.1}, "Ge": {"Vzz_1e21_V_per_m2": 10.2, "asymmetry": 0.5, "Vzz_axis": "along a", "isotope": "73Ge", "quadrupole_coupling_size_MHz": 48.2, "highest_NQR_line_MHz": 7.86}}}, "structure": {"cell": {"a": 2.805, "b": 3.686, "c": 13.058}, "sites": [["Ni", "4i", 0, 0, 0.1902], ["Pd", "2b", 0, 0.5, 0.5], ["Ge", "4i", 0, 0, 0.3704]], "relaxed_in": "r²SCAN", "starting_structure": "a calculated one from the Alexandria database"}, "ground_state": {"method": "r²SCAN", "program": "our DFT code", "energy_above_hull_meV_per_atom": 107, "magnetic_order": "none"}, "notes_on_the_results": {"notes": ["By Löwdin's projections, Ge's p orbital along the axis of Vzz holds 0.86 electrons, and the two across it 1.06 each on average. These counts move charge from anions to cations, so they compare only between sites with like neighbours, and to about 0.03 electron. In our tests an imbalance of under 0.2 electron followed the gradient poorly.", "At Ni and Pd, a coarser mesh of k-points may change the gradient by up to a quarter, or by 0.04 × 10²¹ V/m² where it is small."]}, "run_times": {"this_property": ["Our DFT code, r²SCAN single point with electric field gradients (5 atoms, 7,776 k-points): 25 s on 16 vCPUs (Intel Xeon).", "Our DFT code, r²SCAN single point with electric field gradients (5 atoms, 3,125 k-points): 59 s on 4 vCPUs (Intel Xeon).", "Our DFT code, r²SCAN single point (5 atoms, 1,280 k-points): 18 s on 4 vCPUs (Intel Xeon).", "Together these used 12 vCPU-minutes."]}}